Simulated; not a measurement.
{"formula": "Sr4Ce3PuN8", "space_group": "R-3m", "property": "refractive index and optical absorption", "method": {"name": "r²SCAN by independent particles, moved to HSE06's gap, without excitons, local fields, phonons or spin–orbit coupling", "program": "dft", "known_error": "We have no test on magnets, and in our tests on 54 other crystals with direct gaps over 1.2 eV, it missed the refractive index measured below the gap by 3% on average."}, "notes": ["Spin–orbit coupling, which is left out, splits a partly filled f shell, and may change the gap and this spectrum markedly.", "The onsets share the error of HSE06's gap. We have no test on such magnets, and in our tests on four magnetic dioxides of actinides HSE06 missed the measured gap by 0.3 eV on average.", "The remaining notes are on the crystal's structure and ground state.", "A partly filled 5f shell has several states in r²SCAN, and a calculation can end in one that is up to 0.1 eV per atom above the lowest, with another gap and another ranking of the magnetic orders.", "r²SCAN puts the filled 5f levels of plutonium too high and the empty ones too low, so the real gap may be much wider than r²SCAN's.", "r²SCAN can choose the wrong magnetic order, or give one to a crystal that really has none."], "caution": "Some of these results are doubtful; see the notes after them.", "structure": {"cell": {"a": 7.246, "c": 17.944}, "sites": [["Sr", "3a", 0, 0, 0], ["Sr", "9e", 0.5, 0, 0], ["Ce", "9d", 0.5, 0, 0.5], ["Pu", "3b", 0, 0, 0.5], ["N", "6c", 0, 0, 0.2356], ["N", "18h", 0.1646, 0.8354, 0.5688]], "relaxed_in": "r²SCAN", "starting_structure": "a calculated one from the Alexandria database"}, "values": {"refractive_index_at_long_wavelengths": 2.81, "electronic_permittivity": 7.91, "refractive_index_at_589_nm": 3.22, "refractive_index_at_589_nm_by_polarisation": {"across c": 3.38, "along c": 2.86}, "birefringence_at_long_wavelengths": 0.344, "birefringence_at_589_nm": 0.607, "abbe_number": null, "onset_of_direct_absorption_at_1_per_μm_eV": 1.51, "onset_above_band_gap_eV": 0.03, "onset_of_direct_absorption_at_10_per_μm_eV": 2.21, "direct_absorption_at_589_nm_per_μm": 7.1, "efficiency_of_an_ideal_solar_cell_0.5_μm_thick_by_direct_absorption_percent": 30.7}, "ground_state": {"method": "r²SCAN", "program": "dft", "energy_above_hull_meV_per_atom": 7, "magnetic_order": "ferromagnetic", "kind_of_order_is_decided_in_this_method": false}, "notes_on_the_results": {"notes": ["Every transition is moved up by 0.67 eV, which makes the least direct gap 1.47 eV, as in HSE06. That is also its band gap. The calculated cell is nearly 4 copies of a smaller one, whose bands it folds together, so the least direct gap here may be an indirect gap of that smaller cell.", "The transition across r²SCAN's least direct gap, at Γ in this cell's folded zone, is weak: its Kane energy 2|p|²/m is 0.40 eV, as a mean over polarisations (0.60 across c and 0.00 along c). That is summed over the 2 transitions within about 0.03 eV of the lowest. The first transition at that point whose mean Kane energy is 1 eV or more lies 0.84 eV higher.", "Some polarisation reaches 1 per μm at 1.47 eV, and at 1.68 eV all of them do, a spread of 0.21 eV. By axis, it is first reached at 1.49 eV across c and 1.68 eV along c.", "Up to 8 eV, the mean ε₂, smoothed by 0.1 eV, has peaks of 6.9 at 3.0 eV and 7.3 at 4.0 eV.", "Light of 589 nm lies above the direct gap, so the index there is the real part of a complex one, which we haven't tested and which can change fast with the wavelength. The mean index rises by 0.0967 from 656 to 486 nm, for an Abbe number of 23.0, which doesn't count, since the crystal absorbs at or near those wavelengths.", "Sunlight (AM1.5G) offers 30.0 mA/cm² above the band gap of 1.47 eV, of which a film 500 nm thick on a mirror, with no reflection at its front, absorbs 28.4. With only the radiative loss of a perfect absorber with that gap, a film's efficiency would be 30.7%.", "In a magnet one shift for all transitions is crude, and those within an ion's own shell, which colour many such crystals, are missing. Its magnetic order, with its orbitals, has less symmetry than the given structure, and so adds to any difference between polarisations. Domains, or warmth, would average that part out. With Pu, spin–orbit coupling could lower the edge by anything from almost nothing to about 1.2 eV, and no value from this spectrum is corrected for that. If p, d or f levels of Pu form a band edge, spin–orbit coupling mixes them, which can brighten a weak or forbidden transition, though not one that parity forbids, and can shrink the spread between polarisations. r²SCAN misplaces the f levels of Ce and Pu, so the transitions from or to them are unreliable.", "The order of its spins splits polarisations that the given structure makes alike, so the spread of the onsets is unsure, and the birefringence may owe something to that order.", "The remaining notes are on the crystal's structure and ground state.", "The ground state's moments on plutonium are the spins alone, without the orbital moments that spin–orbit coupling brings. The real moments on plutonium, and their order, may be quite different, or they may vanish.", "The magnetic order is undecided, since an order that lay near or below parallel spins in rougher runs has no final run on this structure.", "A distortion to a lower symmetry shifts atoms by up to 0.03 Å, which is averaged out in the structure that is given."]}, "run_times": {"this_property": ["HSE06 single point with band energies, 2 runs (16 atoms, 3×3×3 k-mesh, bands at 8 k-points, spin-polarised): 11 to 15 min each on 16 vCPUs (Intel Xeon).", "PBEsol+U single point, 2 runs (16 atoms, 2×2×2 k-mesh, spin-polarised): 29 to 43 s each on 4 vCPUs (Intel Xeon).", "PBEsol+U search for the lowest filling of the orbitals (16 atoms, 2×2×2 k-mesh, spin-polarised, light settings): 94 s on 4 vCPUs (Intel Xeon).", "r²SCAN single point with independent-particle optics, 2 runs (16 atoms, 5×5×5 k-mesh, spin-polarised): 77 s (1 k-point for the optics, 90 empty bands) and 15 min (123 empty bands, k·p interpolation between the k-points) on 16 vCPUs (Intel Xeon).", "Together these used 12 vCPU-hours."]}}